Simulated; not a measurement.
{"step": "AlH(CH3)2* → AlH(CH3)* + CH3*", "covered_by": "Al*, 13 in the cell, or 14.3 a nm²", "face": "CoAl(110)", "about": "Part of a network of reactions for the thermal atomic layer deposition of CoAl on itself. The slab was cut from the crystal at rev-vdW-DF2's lattice (a = 2.839 Å), and is 6.2 Å thick, with its lowest 50% of atoms held and Al and Co outermost. It's the face that NiAl and RhAl have lowest in rev-vdW-DF2, and its surface energy is 5% above that of CoAl's own lowest, (210), at the middle of the film's range of chemical potentials. In rev-vdW-DF2's tests of this slab with Cl, CO and an adatom, a finer k-mesh than the energies' moved an energy of adsorption by up to 0.02 eV (0.8%), a wider cell (where the site was the same) by 0.006 eV (0.3%), and more held layers by 0.04 eV (1.9%), where the percentages are of those energies' mean size. The clean slab has no moment in rev-vdW-DF2, but r²SCAN+rVV10 has a magnetic state that is 41 meV an atom lower, which isn't used.", "method": "Plane-wave PAW DFT in our DFT code. rev-vdW-DF2 made the structures and vibrations, from starts that learned potentials proposed, and r²SCAN+rVV10, optB88-vdW and RPBE are single points on those structures. optB88-vdW is close kin to rev-vdW-DF2, so their agreement shows little. RPBE has no dispersion, so it binds large fragments too weakly, to the slab and to each other. A star marks what is adsorbed. Energies are electronic, with no zero-point energy unless they say so. PET-MAD ran with D3 dispersion. The slab is Al32Co32, with its lowest 32 atoms held, in a cell of 0.91 nm² by 25 Å, with a dipole correction. Its k-mesh is 2×2 shifted for structures and 3×3 shifted for energies, which are extrapolated from a Gaussian smearing of 0.2 eV. Each energy had a search for lower electronic states. rev-vdW-DF2's also tested for a magnet, and the other methods have spin only where it found one. In a bond or a structure the slab's atoms are marked (s) and the layer's (l), and z is from the slab's highest atom under the layer alone. Atoms count as bonded within 1.22 times the sum of their covalent radii plus 0.1 Å, and hollows of different stacking aren't told apart. Wavenumbers are with the slab held still, so by the reduced mass the stretch of a bond to one of its atoms is too low, by up to about half where that atom is much the lighter. The layer is held still too, so the stretch of a heavy atom's bond to one of its light atoms can be several times too low. The layer serves as the surface. Its atoms stay near their places in the lowest arrangement found in which all touch the slab, and none of the slab's moves by over about 1.8 Å. Each energy is taken against that layer alone. Whatever the equation names is added to the whole layer. Whether such a layer would form, or last at a process's temperature, isn't tested here. Each reactant and product is at its lowest found, in a cell of its own with the whole layer.", "the_layer_alone_in_rev-vdW-DF2": {"copies_by_their_bonds": {"Al to 2 Al and 2 Co": 8, "Al to 2 Al": 3, "no bond to the slab": 2}, "contacts_of_bonding_length_between_copies": {"Al–Al": 30}}, "search": "The learned potential PET-MAD began 18 scans and 40 guesses with the bonds half made, and refined the lowest. DFT tried 2 of its lowest paths, and a lower one may exist. Moves between sites are taken to be faster than the step.", "known_errors": ["Against 15 barriers of small molecules on Ru, Rh, Ir and NiAl, derived from measurements (three are those of functionals that match molecular beams, one of them RPBE), the mean absolute error was 0.41 eV (46% of the mean size) in rev-vdW-DF2, 0.50 (55%) in r²SCAN+rVV10, 0.35 (39%) in optB88-vdW and 0.16 (18%) in RPBE. On average rev-vdW-DF2 put the 7 from the gas 0.56 eV (77%) too low, the 5 splittings on the surface 0.29 eV (31%) too low and the 3 recombinations 0.28 eV (22%) too high. In rev-vdW-DF2, 29 differences between them of over 0.2 eV (0.87 on average) were 58% off, and 86% had the right sign. So rev-vdW-DF2 missed our pass mark (0.2 eV and 25%, with differences under 50% off and 85% right in sign). RPBE met it. Trends between faces are barely tested. No measured case had a halogen, a precursor or a large ligand, or was on Mo or a silicide.", "In all 26 whole reactions that were checked against tabulated enthalpies (of metal halides, carbonyls and RuO₄), all four methods put the way from the gaseous precursor to the film too far uphill, by a mean 1.6 to 1.9 eV a molecule (47% to 57% of the mean size). Their spread doesn't show this error, and how it's shared among the steps is unknown.", "That check is of clean faces. Among spectators only two values were checked, water's binding among O on Ru and CO's barrier to burning among O on Rh (with 0.44 of a layer, against the measured 0.5), and the mean absolute error was 0.18 eV (20% of the mean size) in rev-vdW-DF2, 0.33 (37%) in r²SCAN+rVV10, 0.18 (21%) in optB88-vdW and 0.27 (30%) in RPBE. These are too few for a pass.", "A lower arrangement may exist. A fragment that is no step's reactant has seldom had such a start.", "Of 161 random states and tops on covered faces, a search twice as long from another seed found one lower by over 0.1 eV for 29 (18%), by 1.12 eV at most, and only a higher one for 25. It found one for 1 of the 2 that had none.", "In 14 random cases with no spin in the narrower cells, VASP's r²SCAN+rVV10 gave the saddles' heights over their two ends within 0.008 eV of this program's on average (1.0% of their mean size), and 0.04 eV at worst."], "outcome": "The top is a saddle that was converged on DFT's forces, with a negative curvature along its mode. DFT relaxations from its two sides gave the structures before and after it. Those could stop at 0.05 eV/Å, so either may be a shelf and no true minimum.", "top_above_the_reactants_eV": {"covered": {"rev-vdW-DF2": 0.12, "r²SCAN+rVV10": 0.15, "optB88-vdW": 0.15, "RPBE": 0.08, "range": "0.07 eV, 56% of their mean size (0.03 eV without RPBE)"}}, "top_above_the_free_molecule_eV": {"covered": {"rev-vdW-DF2": -1.61, "r²SCAN+rVV10": -1.78, "optB88-vdW": -1.62, "RPBE": -1.12, "range": "0.66 eV, 43% of their mean size (0.17 eV without RPBE)", "signs": "agree"}}, "top_above_the_products_eV": {"covered": {"rev-vdW-DF2": 0.4, "r²SCAN+rVV10": 0.5, "optB88-vdW": 0.37, "RPBE": 0.64, "range": "0.27 eV, 57% of their mean size (0.13 eV without RPBE)"}}, "reaction_energy_eV": {"covered": {"rev-vdW-DF2": -0.27, "r²SCAN+rVV10": -0.35, "optB88-vdW": -0.22, "RPBE": -0.56, "range": "0.34 eV, 97% of their mean size (0.13 eV without RPBE)", "signs": "agree"}, "clean": {"rev-vdW-DF2": -0.62, "r²SCAN+rVV10": -0.85, "optB88-vdW": -0.47, "RPBE": -0.44}}, "rates": {"about": "By transition-state theory, at kT/h over the highest in free energy of the top and the two sides, with no tunnelling, diffusion or count of equivalent paths. Where two fragments meet, a constant is per site, and is to be multiplied by both coverages. The adsorbate's atoms vibrate harmonically on a rigid slab, with imaginary modes and those under 50 cm⁻¹ raised to that, which understates the entropy of what is loosely bound. They leave out the layer's own vibrations and the entropy of its arrangements.", "°C": [200, 300, 400], "forward": {"rev-vdW-DF2_zero_point_change_to_the_top_eV": -0.01, "rev-vdW-DF2_prefactor_over_the_top_at_300_°C_per_s": "5.1e+12", "log10_rate_constant_per_s": {"rev-vdW-DF2": [11.5, 11.7, 11.9], "r²SCAN+rVV10": [11.2, 11.5, 11.7], "optB88-vdW": [11.2, 11.5, 11.7], "RPBE": [11.9, 12.1, 12.2], "range": [0.7, 0.6, 0.5], "range_without_RPBE": [0.3, 0.2, 0.2]}}, "backward": {"rev-vdW-DF2_zero_point_change_to_the_top_eV": 0.0, "rev-vdW-DF2_prefactor_over_the_top_at_300_°C_per_s": "2.8e+11", "log10_rate_constant_per_s": {"rev-vdW-DF2": [7.2, 7.9, 8.4], "r²SCAN+rVV10": [6.1, 7.0, 7.7], "optB88-vdW": [7.5, 8.2, 8.7], "RPBE": [4.6, 5.8, 6.6], "range": [2.9, 2.4, 2.1], "range_without_RPBE": [1.4, 1.2, 1.0]}}, "from_the_gas": {"about": "Of an ideal gas that is trapped at every collision, and then either leaves or takes this step, on 15 sites a nm².", "collisions_per_site_and_s_at_10_Pa": [11000.0, 9600.0, 8900.0], "log10_chance_per_collision": {"rev-vdW-DF2": [0.0, 0.0, 0.0], "r²SCAN+rVV10": [0.0, 0.0, 0.0], "optB88-vdW": [0.0, 0.0, 0.0], "RPBE": [0.0, 0.0, 0.0], "range": [0.0, 0.0, 0.0], "range_without_RPBE": [0.0, 0.0, 0.0]}}}, "in_rev-vdW-DF2": {"apart": {"AlH(CH3)2*": "Al to 3 Al; C to 1 Al; H to 1 Al", "AlH(CH3)*": "Al to 4 Al; H to 1 Al", "CH3*": "C to 1 Al"}, "along_the_path": {"before": {"eV_against_the_top_on_the_structures_mesh": -0.03, "parting_Al1–C2_Å": 2.23, "bonded": "Al to 3 Al; C to 1 Al; H to 1 Al"}, "top": {"eV_against_the_top_on_the_structures_mesh": 0.0, "parting_Al1–C2_Å": 2.65, "bonded": "Al to 4 Al; C to 1 Al; H to 1 Al"}, "after": {"eV_against_the_top_on_the_structures_mesh": -0.04, "parting_Al1–C2_Å": 3.31, "bonded": "Al to 4 Al; C to 1 Al; H to 1 Al"}}, "at_the_top": {"bonds_to_the_slab_Å": {"Al1–Al(l)": [2.59, 2.78, 2.8, 3.01], "C2–Al(l)": [2.04], "H10–Al(l)": [1.79]}, "own_bonds_Å": {"Al1–C6": 1.96, "Al1–H10": 1.76}, "bader_charge_e": "not given, as its basins were doubtful", "work_function_eV": {"the_layer_alone": 4.09, "with_it": 3.96}, "wavenumbers_cm-1": "67i 73 88 110 113 154 164 183 218 431 548 559 622 638 645 660 1164 1167 1184 1211 1384 1394 1395 1409 2910 2934 2956 3010 3016 3018", "structure_Å": "Al1 0.00 0.00 4.43; C2 0.59 -2.35 5.50; H3 0.49 -3.43 5.73; H4 -0.30 -1.89 5.98; H5 1.49 -1.99 6.02; C6 0.87 0.95 5.91; H7 0.66 2.03 5.85; H8 0.51 0.58 6.89; H9 1.96 0.81 5.86; H10 -1.72 -0.20 4.74; Al(l) -0.87 2.11 2.47; Al(l) 0.79 -2.52 3.48; Al(l) -2.41 -0.28 3.08; Al(l) 0.13 -0.44 1.88"}}, "notes": ["On the clean face's lowest proposed path DFT found no saddle, as it only falls towards the products, so there is no top to compare."], "doubts": ["Some of these results are doubtful; see the notes after them."], "notes_on_the_results": {"doubts": ["On PET-MAD 26 of 112 starts of AlH(CH3)2* broke up, so it may split as it lands. Its state is only the lowest that stayed whole.", "In rev-vdW-DF2 1 of 3 starts of AlH(CH3)2* on the clean face didn't stay as they were. The lowest of those became Al(CH3)* + CH3* + H*, 0.41 eV below the given state, which may be short-lived.", "On PET-MAD 37 of 112 starts of AlH(CH3)2* on the clean face broke up, so it may split as it lands. Its state is only the lowest that stayed whole."]}, "run_times": ["a search for a fragment's layers with the learned potential PET-MAD (84 atoms): 1,540 s on 16 vCPUs (AMD EPYC).", "anneals by molecular dynamics, and relaxations with a learned potential, and not DFT (77 atoms): 107 s on one shared H100.", "relaxations with a learned potential, and not DFT (77 atoms): 1 s on one shared H100.", "rev-vdW-DF2 relaxation of a slab in our DFT code, 5 runs (77 atoms): 40 to 81 s each on 16 vCPUs (AMD EPYC, Intel Xeon).", "rev-vdW-DF2 single point on a slab in our DFT code, with a search for lower electronic states, 4 runs (77 to 87 atoms): 25 to 481 s each on 16 vCPUs (AMD EPYC, Intel Xeon).", "a search for a fragment's poses with the learned potential PET-MAD (87 atoms): 905 s on 16 vCPUs (Intel Xeon).", "a search for a step's saddles with the learned potential PET-MAD (87 atoms): 944 s on 16 vCPUs (AMD EPYC).", "rev-vdW-DF2 search for a saddle and its ends in our DFT code, with the learned potential PET-MAD choosing the steps (87 atoms): 339 s on 16 vCPUs (AMD EPYC).", "r²SCAN+rVV10 single point on a slab in our DFT code, with a search for lower electronic states, 2 runs (77 to 87 atoms): 115 to 148 s each on 16 vCPUs (AMD EPYC, Intel Xeon).", "optB88-vdW single point on a slab in our DFT code, with a search for lower electronic states, 2 runs (77 to 87 atoms): 29 to 36 s each on 16 vCPUs (AMD EPYC).", "RPBE single point on a slab in our DFT code, with a search for lower electronic states, 2 runs (77 to 87 atoms): 20 to 29 s each on 16 vCPUs (AMD EPYC).", "rev-vdW-DF2 force constants of an adsorbate by finite differences in our DFT code, 2 runs (87 atoms): 301 to 1,314 s each on 16 vCPUs (AMD EPYC, Intel Xeon)."]}